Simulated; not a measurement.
{"formula": "Mn3NiRh12", "space_group": "P4/mmm", "property": "magnetic moments under pressure", "method": {"name": "r²SCAN, from cells of slightly less and more volume with the shape and atoms relaxed, at 0 K", "program": "dft", "known_error": "In our tests of r²SCAN on three strongly magnetic metals, the net moment's fall with pressure was within 12% of the measured one in two of them, but three times too small in YFe₂, and in 29 crystals whose d ln m/d ln V was 1 or more, another meta-GGA found no magnetic order in half, and typically differed by a factor of two in the rest."}, "notes": ["The remaining notes are on the crystal's structure and ground state.", "r²SCAN can give a metal moments that are too large, or that the real one lacks, and can choose the wrong order."], "structure": {"cell": {"a": 3.779, "c": 15.187}, "sites": [["Mn", "1a", 0, 0, 0], ["Mn", "2g", 0, 0, 0.2525], ["Ni", "1b", 0, 0, 0.5], ["Rh", "1c", 0.5, 0.5, 0], ["Rh", "1d", 0.5, 0.5, 0.5], ["Rh", "2h", 0.5, 0.5, 0.2514], ["Rh", "4i", 0, 0.5, 0.1261], ["Rh", "4i", 0, 0.5, 0.3782]], "relaxed_in": "r²SCAN", "starting_structure": "a calculated one from the Alexandria database"}, "values": {"log_moment_slope_with_log_volume": 1.05, "hydrostatic_bulk_modulus_GPa": 225}, "ground_state": {"method": "r²SCAN", "program": "dft", "energy_above_hull_meV_per_atom": 21, "magnetic_order": "ferrimagnetic"}, "notes_on_the_results": {"notes": ["With 2% less and more volume (steps of 0.02 in ln V), and the shape and atoms relaxed, in the same magnetic order, the pressure changes by +4.74 and −4.28 GPa, which is a bulk modulus of 225 GPa. Each 1% of volume changes a by 0.33% and c by 0.33%.", "The integral of the spin density's size, which is 0.99 μB per atom, changes by −2.13% when squeezed and by +2.09% when stretched, so d ln m/d ln V is 1.05. The net moment changes by +0.028 and −0.034 μB per formula unit."]}, "run_times": {"this_property": ["r²SCAN relaxation in a fixed cell, 5 runs (16 atoms, 392 k-points, spin-polarised): from 34 s (1 step) to 68 s (3 steps) on 16 vCPUs (Intel Xeon), summing to 4.2 min."]}}